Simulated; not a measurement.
{"formula": "RhIr3Al4", "space_group": "I4/mmm", "property": "optical response and colour of a metal", "method": {"name": "r²SCAN", "program": "dft", "known_error": "In our tests on 21 metals, its reflectance near 633 nm missed the measured one by 4 percentage points in the median, but by 19 to 28 in copper, TiN and AuAl₂, and in an earlier test by 38 in VN."}, "notes": ["The spectrum is that of independent particles, without local fields or spin–orbit coupling. The free electrons' damping isn't calculated, but taken as 0.1 eV. The transitions between bands are smeared by 0.1 eV, and their lifetimes, which would smooth peaks and dips, are left out.", "A reflectance is a flat surface's at normal incidence, and the colour is that of its mirror reflection in daylight. They and ε are means over polarisations. The film is free-standing and has that mean ε, and the sunlight is AM1.5G. The sphere is far smaller than the wavelength, and a value for a range is a mean over photon energy.", "The lowest plasmon is taken as the first energy at which ε₁ rises through zero with an ε₂ under 2, or under 5 if that zero is sharp. The strongest peak of energy loss can lie far higher. Over 8 eV ε₁ often grazes zero, so the plasmon can be many eV wide, and another zero could have counted. Its energy hasn't been tested against measurement."], "values": {"unscreened_plasma_energy_of_free_electrons_eV": 4.36, "least_unscreened_plasma_energy_over_polarisations_eV": 4.23, "polarisation_of_plasmon_and_onset": "none, as they are those of the mean ε", "lowest_plasmon_eV": 21.33, "interband_onset_eV": null, "reflectance_percent": {"450 nm": 39, "550 nm": 44, "633 nm": 48, "650 nm": 49}, "permittivity_at_633_nm": {"ε1": 1.2, "ε2": 15}, "interband_ε2": {"0.5 eV": 25, "0.75 eV": 27, "1 eV": 27, "1.25 eV": 24, "1.5 eV": 20, "2 eV": 15, "3 eV": 12, "5 eV": 7.2}, "colour_CIELAB": {"L*": 72, "a*": 2, "b*": 5, "C*": 5}, "sunlight_absorbed_by_an_opaque_piece_percent": 48, "daylight_through_a_10_nm_film_percent": 32, "width_of_hyperbolic_range_eV": 0.0, "absorption_of_a_small_sphere_in_water_um2_per_um3": {"400 to 700 nm": 16, "700 to 1350 nm": 6.4}, "mean_interband_ε2_from_800_to_2500_nm": 25}, "structure": {"cell": {"a": 4.23, "c": 11.949}, "sites": [["Rh", "2a", 0, 0, 0], ["Ir", "2b", 0, 0, 0.5], ["Ir", "4e", 0, 0, 0.2501], ["Al", "8g", 0, 0.5, 0.1242]], "relaxed_in": "r²SCAN", "starting_structure": "a calculated one from the Alexandria database"}, "ground_state": {"method": "r²SCAN", "program": "dft", "energy_above_hull_meV_per_atom": 2, "magnetic_order": "none"}, "notes_on_the_results": {"notes": ["The free electrons' plasma energy is 4.36 eV (4.4 across c and 4.2 along c). The mean ε₁ first rises through zero at 1.59 eV, but with an ε₂ of 19 that is too damped to count as a plasmon. The lowest zero that is sharp, or has little loss, is the plasmon at 21.33 eV.", "Up to 8 eV, the mean ε₂ of the transitions between bands has a local peak of 10 at 7.2 eV. It is already over 1 at 0.3 eV, the lowest energy that is looked at, so no onset is given. A clear window, in which it stays under 1 just above the plasmon, is looked for only where the plasmon lies under 5 eV.", "The absorption of a small sphere of it in water has no strong, clear peak between 0.5 and 5 eV, but rises to 57 μm² per μm³ by 5 eV. The sphere's plasmon needs ε₁ near −3.5 and a small ε₂.", "From 1.55 eV to 1.66 eV, ε₁ is negative for one polarisation and positive for another, and that is the widest of several such stretches. But to count as hyperbolic it has to be larger in size than ε₂ in both, and no such range is 0.05 eV wide. Within that stretch it comes nearest at 1.61 eV, where ε is 0.29 + 19i across c and −0.31 + 19i along c."]}, "run_times": {"this_property": ["r²SCAN single point with independent-particle optics (8 atoms, 576 k-points, 96 bands, k·p interpolation between the k-points): 88 s on 4 vCPUs (AMD EPYC)."]}}